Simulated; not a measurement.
{"formula": "NiAuAl4", "space_group": "P4/mmm", "property": "plasma frequency and Fermi velocity", "method": {"name": "r²SCAN", "program": "The DFT code and BoltzTraP2 26.3.1", "known_error": "In our tests on 28 metals, its plasma frequencies missed the measured ones by 13% in the median and were mostly too high, most of all in the magnets Fe and FeSn, at 1.7 and 2.6 times the measured."}, "notes": ["BoltzTraP2 interpolated the bands from 196 irreducible k-points. The sums over the Fermi surface are at 300 K, without spin–orbit coupling. The plasma frequency is Drude's, unscreened. All electrons are taken to have one mean free path λ, which isn't calculated. Correlations that make electrons heavier are left out."], "values": {"plasma_frequency_eV": 6.82, "rms_fermi_velocity_1e5_m_per_s": 9.27, "resistivity_times_mean_free_path_1e-16_ohm_m2": 10.4, "lowest_plasma_frequency_eV": 6.32, "highest_plasma_frequency_eV": 7.06, "resistivity_times_mean_free_path_along_best_axis_1e-16_ohm_m2": 9.75, "resistivity_times_mean_free_path_along_worst_axis_1e-16_ohm_m2": 11.9}, "structure": {"cell": {"a": 4.043, "c": 6.066}, "sites": [["Ni", "1a", 0, 0, 0], ["Au", "1d", 0.5, 0.5, 0.5], ["Al", "4i", 0, 0.5, 0.2233]], "relaxed_in": "r²SCAN", "starting_structure": "a calculated one from the Alexandria database"}, "ground_state": {"method": "r²SCAN", "program": "dft", "energy_above_hull_meV_per_atom": 34, "magnetic_order": "none"}, "notes_on_the_results": {"notes": ["The plasma frequency is 7.06 eV in the ab plane and 6.32 along c, with a root mean square of 6.82. On their own k-mesh, these sums have 0.34 states per eV and atom at the Fermi level.", "The resistivity times λ is 9.75 × 10⁻¹⁶ Ω m² in the ab plane and 11.9 along c, with a harmonic mean of 10.4."]}, "run_times": {"this_property": ["r²SCAN single point with band energies, 3 runs (6 atoms, 490 k-points): from 9 s (bands at 84 k-points) to 11 s (bands at 320 k-points) on 4 vCPUs (AMD EPYC), summing to 31 s.", "BoltzTraP2, band interpolation and Boltzmann transport, 2 runs (6 atoms): 11 s (4 bands, 84 irreducible k-points) and 12 s (5 bands, 196 irreducible k-points) on 4 vCPUs (AMD EPYC).", "Together these used 3.6 vCPU-minutes."]}}